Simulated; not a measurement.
{"formula": "TiTa3C4", "space_group": "Pm-3m", "property": "electric field gradients and quadrupole couplings", "method": {"name": "r²SCAN", "program": "dft", "known_error": "In our tests on 74 crystals, 83 quadrupole couplings of various elements lay typically 10% from the measured ones, and within 25% four times in five, though small ones can be far off."}, "notes": ["The gradients are for atoms at rest. Vzz is the tensor's principal value of largest size. A coupling is the size of eQVzz/h, for the isotope's tabulated quadrupole moment Q (Stone, IAEA, INDC(NDS)-0833, 2021). A site's number counts its element's sites in the structure's order.", "Spin–orbit coupling is left out, which can move the gradients at and beside Ta. In our tests it moved some heavy elements' by next to nothing, and Bi's in Bi₂Se₃ by over half."], "values": {"sites": {"Ti": {"Vzz_1e21_V_per_m2": 0.0}, "Ta": {"Vzz_1e21_V_per_m2": 1.97, "asymmetry": 0.0, "Vzz_axis": "along ⟨100⟩ (towards a neighbouring C)", "isotope": "181Ta", "quadrupole_coupling_size_MHz": 151, "highest_NQR_line_MHz": 32.4}, "C1": {"Vzz_1e21_V_per_m2": 0.0}, "C2": {"Vzz_1e21_V_per_m2": 0.45, "asymmetry": 0.0}}}, "structure": {"cell": {"a": 4.433}, "sites": [["Ti", "1a", 0, 0, 0], ["Ta", "3c", 0, 0.5, 0.5], ["C", "1b", 0.5, 0.5, 0.5], ["C", "3d", 0.5, 0, 0]], "relaxed_in": "r²SCAN", "starting_structure": "a calculated one from the Alexandria database"}, "ground_state": {"method": "r²SCAN", "program": "dft", "energy_above_hull_meV_per_atom": 1, "magnetic_order": "none"}, "notes_on_the_results": {"notes": ["Among the atoms of Ta, Vzz lies along 3 different directions.", "By Löwdin's projections, Ta's d orbitals hold 3.71 electrons, and dxy + dx²−y² − (dxz + dyz)/2 − dz² is −0.01, with z along the axis of Vzz. These counts move charge from anions to cations, so they compare only between sites with like neighbours, and to about 0.03 electron. A positive imbalance makes Vzz more positive, but uneven p orbitals, which aren't counted, often outweigh it.", "At C2, a coarser mesh of k-points may change the gradient by up to a quarter, or by 0.04 × 10²¹ V/m² where it is small."]}, "run_times": {"this_property": ["r²SCAN single point with electric field gradients, 2 runs (8 atoms): 10 s (2,000 k-points) and 13 s (4,394 k-points) on 4 vCPUs (AMD EPYC).", "r²SCAN single point (8 atoms, 11×11×11 k-mesh): 8 s on 4 vCPUs (AMD EPYC).", "Together these used 2.1 vCPU-minutes."]}}